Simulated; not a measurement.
{"formula": "Sr4PCl5", "space_group": "Immm", "property": "electric field gradients and quadrupole couplings", "method": {"name": "r²SCAN+rVV10", "program": "dft", "known_error": "In our tests on 74 crystals, 83 quadrupole couplings of various elements lay typically 10% from the measured ones, and within 25% four times in five, though small ones can be far off."}, "notes": ["The gradients are for atoms at rest. Vzz is the tensor's principal value of largest size. A coupling is the size of eQVzz/h, for the isotope's tabulated quadrupole moment Q (Stone, IAEA, INDC(NDS)-0833, 2021). A site's number counts its element's sites in the structure's order.", "The remaining notes are on the crystal's structure and ground state.", "The gap of a halide in r²SCAN+rVV10 is typically 25 to 35% too narrow, by our tests."], "caution": "The crystal's structure or ground state is in some doubt; see the notes after the results.", "values": {"sites": {"Sr1": {"Vzz_1e21_V_per_m2": -4.31, "asymmetry": 0.22, "isotope": "87Sr", "quadrupole_coupling_size_MHz": 31.8, "highest_NQR_line_MHz": 5.28}, "Sr2": {"Vzz_1e21_V_per_m2": -1.63, "asymmetry": 0.64, "isotope": "87Sr", "quadrupole_coupling_size_MHz": 12.0, "highest_NQR_line_MHz": 1.93}, "P": {"Vzz_1e21_V_per_m2": 2.06, "asymmetry": 0.46}, "Cl1": {"Vzz_1e21_V_per_m2": 4.37, "asymmetry": 0.42, "Vzz_axis": "along a", "isotope": "35Cl", "quadrupole_coupling_size_MHz": 8.64, "highest_NQR_line_MHz": 4.44}, "Cl2": {"Vzz_1e21_V_per_m2": 1.94, "asymmetry": 0.19, "Vzz_axis": "at 77° to its shortest bond (to Sr)", "isotope": "35Cl", "quadrupole_coupling_size_MHz": 3.83, "highest_NQR_line_MHz": 1.92}}}, "structure": {"cell": {"a": 4.444, "b": 7.999, "c": 16.793}, "sites": [["Sr", "4g", 0, 0.2534, 0], ["Sr", "4i", 0, 0, 0.3168], ["P", "2c", 0.5, 0.5, 0], ["Cl", "2b", 0, 0.5, 0.5], ["Cl", "8l", 0, 0.2508, 0.1729]], "relaxed_in": "r²SCAN+rVV10", "starting_structure": "a calculated one from the Alexandria database"}, "ground_state": {"method": "r²SCAN+rVV10", "program": "dft", "energy_above_hull_meV_per_atom": 28, "magnetic_order": "none"}, "notes_on_the_results": {"notes": ["By Löwdin's projections, Cl1's p orbital along the axis of Vzz holds 1.79 electrons, and the two across it 1.85 each on average; Cl2's p orbital along the axis of Vzz holds 1.82 electrons, and the two across it 1.83 each on average. These counts move charge from anions to cations, so they compare only between sites with like neighbours, and to about 0.03 electron. In our tests an imbalance of under 0.2 electron followed the gradient poorly.", "The remaining notes are on the crystal's structure and ground state.", "The crystal's relaxation moved far from the starting structure.", "The crystal's relaxation began in space group C2/m with 10 atoms in the primitive cell, and ended within 0.03 Å of the higher symmetry of space group Immm."]}, "run_times": {"this_property": ["r²SCAN+rVV10 single point with electric field gradients (10 atoms, 135 k-points): 9 s on 16 vCPUs (Intel Xeon).", "r²SCAN+rVV10 single point (10 atoms, 135 k-points): 6 s on 16 vCPUs (AMD EPYC).", "Together these used 4.0 vCPU-minutes."]}}